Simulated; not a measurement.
{"material": "amorphous SiO₂/largely crystalline HfO₂ with an oxide layer of 50% Mg and 50% Sc", "family": "dipole layers between amorphous silica and largely crystalline hafnia", "design": {"dopant": "Sc", "codopant": "Mg", "share": 50}, "added_cations_1e14_per_cm2": {"Mg": 3.63, "Sc": 3.63}, "method": "Learned potentials made this structure. NEP89 quenched the two films, and PET-MAD relaxed them, and then, with every mass set to 25 u, melted the middle of the stack at 5000 K, held it at 3200 K for 4.5 ps, cooled it to 1400 K in 9 ps and then to 100 K, and relaxed it. r²SCAN at 500 eV (PAW, Γ point, dipole correction) then relaxed it for up to 12 steps, towards 0.12 eV/Å. Atoms tagged 0 stayed where the potentials put them, and those tagged 2 moved as one body. The undoped stacks' and crystalline oxides' values were calculated beforehand in the DFT code, with the same PAW files. A threshold shift is the vacuum step of a blank, which is the same stack with a layer of HfO₂, less this stack's.", "check_against_measurements": "This method missed its check: for six elements, differences between mean shifts were 0.32 V off, where 0.25 was allowed and predicting no change gives 0.44. That supports a large change's direction, and not its size. The other quantities are unchecked. Measured with Sc alone, in other stacks: −0.05 V for a whole film of its oxide, with fixed charge taken out (Adachi et al., ECS Transactions 11(4), 157, 2007).", "limits": "There is no silicon channel, gate metal or fixed charge, and the layer was put at the interface by hand. The potentials have no explicit long-range electrostatics. PET-MAD's energies favour large dipoles more than r²SCAN's do, so it probably exaggerates differences between layers. The slab's free faces can set its gap. The melt's height is fixed by an assumed volume for each oxide, which the added thickness mostly repeats.", "note": "This is one small glass. Its step scatters from glass to glass by 0.6 to 1.2 V, depending on the layer, so only the mean of many is a prediction. A state's shares are as the DFT code divides it among the atoms, and another division would give other shares.", "zero_of_the_shifts": "The blank only adds HfO₂ to HfO₂, which should shift nothing, yet its vacuum step lies 0.26 ± 0.05 V from that of the stack with no layer, for an unknown cause. So the zero of these shifts is unsure by about that much, and those from the blank were mostly more negative than the measured ones.", "threshold_shift_of_all_cells_V": {"mean": -0.277, "standard_error": 0.072, "cells": 128, "mean_from_the_stack_with_no_layer": -0.012}, "r2SCAN": {"vacuum_step_hafnia_less_silica_eV": -0.31, "slab_gap_eV": 4.166, "highest_filled_state_shares": {"O": 0.95, "Si": 0.0, "Hf": 0.05, "Mg": 0.0, "Sc": 0.0}, "lowest_empty_state_shares": {"O": 0.29, "Si": 0.04, "Hf": 0.03, "Mg": 0.01, "Sc": 0.63}, "threshold_shift_V": -0.861, "largest_force_left_eV_per_angstrom": 0.059, "dopants": {"Mg": {"effective_coordination_number": 4.61, "oxygen_bond_angstrom": 2.032, "share_of_its_oxygens_on_Si": 0.2, "share_of_its_oxygens_on_Hf": 0.8}, "Sc": {"effective_coordination_number": 4.71, "oxygen_bond_angstrom": 2.064, "share_of_its_oxygens_on_Si": 0.44, "share_of_its_oxygens_on_Hf": 0.56}}, "Si_O_Si_bridges": 43, "oxygens_on_one_Si": 10, "O_O_bonds": 0}, "structure_from_the_learned_potentials": {"cell_angstrom": [10.5, 10.5, 28.0], "elements": "O O O O O Si Si O O O O O O O Si O O Si O O O Si Si Si Si O O Si O O O Si O Si O O O O O O O Si O O O Si O Si O O Si Si O O Si O Si O O Si Si O O O Si O Si O O Si O Si Hf Hf Hf Hf Hf O O O O Hf O O Hf O Hf Hf Hf O O O O Hf O Hf O O O O O O O O O O O O O O O Hf Hf O Hf O Hf O O O Hf O Hf O O O O Hf O Hf O Hf Hf Hf O O O O O O O O O Hf Mg O O O Sc Mg O O O O O Sc Mg Sc O O Sc Mg", "tags": "111011110011111000011110100010110000011011011000010000010010110001100001212121212122212122111222111222212211211212212212111122111111212212212211111111111111111111", "positions_angstrom": [[2.602, 8.795, 13.139], [2.462, 9.87, 10.603], [1.995, 4.779, 9.996], [6.349, 4.383, 5.641], [6.843, 9.052, 9.061], [6.559, 6.173, 13.325], [2.288, 4.4, 11.608], [6.062, 6.389, 11.778], [3.03, 7.819, 5.994], [0.044, 4.913, 8.372], [10.325, 0.425, 9.739], [1.412, 3.052, 11.846], [5.57, 10.476, 10.971], [7.665, 9.725, 15.47], [2.442, 10.205, 12.241], [4.617, 9.996, 6.162], [5.6, 1.878, 5.648], [1.66, 4.864, 8.428], [2.139, 3.711, 7.396], [5.392, 6.829, 14.251], [8.402, 6.046, 10.649], [5.303, 0.82, 12.318], [2.595, 9.805, 8.959], [7.954, 4.515, 5.906], [6.833, 5.79, 10.48], [3.749, 8.804, 8.342], [10.024, 2.492, 7.327], [2.183, 3.877, 5.775], [4.364, 2.408, 10.008], [4.959, 3.397, 7.721], [1.191, 0.642, 12.735], [0.413, 2.113, 12.756], [3.728, 3.622, 5.345], [8.817, 10.15, 6.042], [9.662, 0.844, 5.31], [1.021, 2.878, 5.18], [1.15, 9.013, 8.34], [6.942, 4.603, 13.57], [6.31, 6.462, 9.11], [2.187, 6.271, 7.833], [9.475, 1.811, 11.928], [5.101, 3.436, 10.999], [5.723, 0.973, 8.12], [9.577, 8.342, 9.681], [5.754, 2.427, 12.114], [6.803, 7.678, 8.192], [1.872, 5.429, 5.366], [10.202, 9.527, 8.824], [5.679, 7.827, 7.023], [3.742, 0.624, 12.619], [5.149, 3.364, 6.093], [10.038, 2.383, 5.699], [9.385, 9.998, 7.543], [8.171, 4.303, 7.521], [5.798, 0.552, 6.538], [3.106, 0.848, 8.424], [9.48, 3.697, 8.269], [8.848, 3.365, 5.159], [7.773, 0.935, 9.992], [4.233, 8.568, 6.828], [7.019, 10.02, 10.357], [9.312, 3.016, 9.7], [7.244, 10.468, 6.158], [8.555, 5.945, 5.389], [9.135, 7.288, 6.108], [3.91, 4.244, 11.672], [4.435, 1.902, 8.508], [8.223, 7.359, 7.467], [0.26, 7.228, 6.286], [1.817, 6.752, 6.321], [8.934, 8.699, 5.307], [9.246, 1.493, 10.328], [1.024, 1.221, 22.405], [2.511, 6.447, 17.277], [3.618, 2.971, 21.32], [1.064, 7.112, 13.378], [8.866, 6.471, 21.296], [4.027, 1.551, 17.017], [2.502, 4.72, 21.024], [6.357, 3.0, 18.748], [7.747, 4.722, 21.012], [2.669, 2.989, 17.584], [4.989, 2.975, 22.793], [7.431, 9.965, 22.83], [6.283, 1.219, 22.416], [9.496, 9.973, 19.031], [3.619, 6.473, 21.317], [7.751, 3.054, 17.351], [8.864, 9.971, 21.296], [2.175, 2.969, 22.841], [0.289, 6.942, 11.565], [1.067, 6.363, 18.645], [6.299, 6.38, 19.141], [6.283, 4.721, 22.413], [10.233, 2.971, 22.772], [1.028, 4.718, 22.406], [1.13, 3.046, 18.949], [9.089, 1.35, 17.173], [10.266, 6.32, 14.68], [5.028, 1.227, 20.834], [5.029, 8.221, 20.833], [7.432, 6.471, 22.827], [2.174, 6.471, 22.833], [6.84, 8.38, 17.872], [7.748, 8.22, 21.009], [10.275, 1.224, 20.815], [3.815, 3.049, 19.22], [9.166, 4.61, 17.001], [10.276, 8.225, 20.817], [3.788, 4.73, 17.231], [6.674, 4.913, 17.132], [6.285, 8.218, 22.411], [5.228, 4.682, 18.679], [7.431, 2.972, 22.829], [1.027, 8.222, 22.404], [3.745, 6.497, 19.129], [3.616, 9.974, 21.316], [4.987, 9.974, 22.788], [2.023, 5.446, 12.766], [2.173, 9.972, 22.837], [3.96, 8.035, 14.792], [9.06, 6.287, 19.189], [2.992, 10.132, 17.251], [4.053, 9.908, 18.973], [10.234, 6.472, 22.771], [4.988, 6.473, 22.793], [9.08, 3.001, 19.129], [5.082, 8.024, 18.749], [4.135, 9.917, 15.501], [7.79, 6.502, 17.74], [1.328, 4.507, 16.819], [10.48, 4.702, 18.62], [8.865, 2.972, 21.297], [10.382, 1.371, 18.698], [2.5, 1.223, 21.022], [10.276, 4.719, 20.819], [2.386, 6.964, 15.21], [2.503, 8.225, 21.023], [5.026, 4.726, 20.834], [6.531, 0.538, 17.61], [10.232, 9.977, 22.77], [7.747, 1.22, 21.018], [9.17, 7.965, 16.98], [8.153, 9.903, 17.369], [5.175, 1.4, 18.807], [4.206, 7.759, 16.893], [7.867, 7.118, 13.504], [6.231, 0.696, 13.625], [9.001, 7.905, 11.846], [0.099, 8.124, 18.702], [10.415, 2.865, 14.093], [1.747, 8.608, 17.554], [7.796, 9.374, 11.568], [10.124, 8.637, 13.452], [7.013, 2.401, 15.533], [7.326, 2.7, 13.641], [10.476, 4.485, 15.319], [5.945, 0.549, 15.653], [1.532, 1.007, 17.518], [6.339, 4.236, 10.381], [8.99, 8.024, 14.887], [10.113, 6.473, 9.826]]}, "structure_after_r2SCAN": {"cell_angstrom": [10.5, 10.5, 28.0], "elements": "O O O O O Si Si O O O O O O O Si O O Si O O O Si Si Si Si O O Si O O O Si O Si O O O O O O O Si O O O Si O Si O O Si Si O O Si O Si O O Si Si O O O Si O Si O O Si O Si Hf Hf Hf Hf Hf O O O O Hf O O Hf O Hf Hf Hf O O O O Hf O Hf O O O O O O O O O O O O O O O Hf Hf O Hf O Hf O O O Hf O Hf O O O O Hf O Hf O Hf Hf Hf O O O O O O O O O Hf Mg O O O Sc Mg O O O O O Sc Mg Sc O O Sc Mg", "tags": "111011110011111000011110100010110000011011011000010000010010110001100001212121212122212122111222111222212211211212212212111122111111212212212211111111111111111111", "positions_angstrom": [[2.747, 8.621, 13.001], [2.509, 9.815, 10.562], [2.036, 4.678, 9.962], [6.349, 4.383, 5.641], [6.864, 9.056, 9.021], [6.76, 5.945, 13.218], [2.316, 4.199, 11.538], [6.161, 6.24, 11.72], [3.03, 7.819, 5.994], [0.044, 4.913, 8.372], [10.361, 0.424, 9.715], [1.529, 2.779, 11.669], [5.578, 10.397, 10.914], [7.89, 9.49, 15.291], [2.529, 10.064, 12.2], [4.617, 9.996, 6.162], [5.6, 1.878, 5.648], [1.66, 4.864, 8.428], [2.139, 3.711, 7.396], [5.616, 6.526, 14.197], [8.455, 5.926, 10.494], [5.338, 0.738, 12.267], [2.595, 9.803, 8.931], [7.954, 4.515, 5.906], [6.882, 5.683, 10.383], [3.749, 8.804, 8.342], [10.024, 2.492, 7.327], [2.183, 3.877, 5.775], [4.344, 2.361, 9.996], [4.959, 3.397, 7.721], [1.237, 0.436, 12.697], [0.539, 1.929, 12.679], [3.728, 3.622, 5.345], [8.817, 10.15, 6.042], [9.662, 0.844, 5.31], [1.021, 2.878, 5.18], [1.15, 9.013, 8.34], [7.18, 4.386, 13.383], [6.305, 6.444, 9.08], [2.187, 6.271, 7.833], [9.529, 1.726, 11.917], [5.134, 3.368, 10.969], [5.723, 0.973, 8.12], [9.576, 8.336, 9.659], [5.788, 2.34, 12.058], [6.803, 7.678, 8.192], [1.872, 5.429, 5.366], [10.202, 9.527, 8.824], [5.679, 7.827, 7.023], [3.785, 0.536, 12.604], [5.149, 3.364, 6.093], [10.038, 2.383, 5.699], [9.385, 9.998, 7.543], [8.171, 4.303, 7.521], [5.798, 0.552, 6.538], [3.089, 0.845, 8.377], [9.48, 3.697, 8.269], [8.848, 3.365, 5.159], [7.801, 0.876, 10.03], [4.233, 8.568, 6.828], [7.047, 9.949, 10.362], [9.311, 2.988, 9.691], [7.244, 10.468, 6.158], [8.555, 5.945, 5.389], [9.135, 7.288, 6.108], [3.948, 4.187, 11.65], [4.422, 1.891, 8.491], [8.223, 7.359, 7.467], [0.26, 7.228, 6.286], [1.817, 6.752, 6.321], [8.934, 8.699, 5.307], [9.268, 1.466, 10.312], [1.373, 0.894, 22.162], [2.812, 6.114, 17.055], [3.967, 2.645, 21.077], [1.204, 6.957, 13.243], [9.215, 6.144, 21.054], [4.371, 1.252, 16.751], [2.851, 4.393, 20.781], [6.687, 2.703, 18.506], [8.096, 4.395, 20.769], [2.992, 2.682, 17.331], [5.338, 2.649, 22.55], [7.78, 9.639, 22.587], [6.632, 0.893, 22.173], [9.794, 9.676, 18.815], [3.968, 6.146, 21.074], [8.098, 2.78, 17.139], [9.213, 9.644, 21.053], [2.524, 2.642, 22.598], [0.395, 6.844, 11.419], [1.396, 6.067, 18.432], [6.615, 6.075, 18.914], [6.632, 4.394, 22.17], [10.582, 2.644, 22.529], [1.377, 4.392, 22.164], [1.461, 2.741, 18.687], [9.389, 1.035, 16.951], [10.444, 6.173, 14.552], [5.377, 0.901, 20.592], [5.378, 7.895, 20.59], [7.781, 6.145, 22.585], [2.523, 6.145, 22.591], [7.118, 8.074, 17.646], [8.097, 7.894, 20.766], [10.624, 0.898, 20.572], [4.14, 2.726, 18.962], [9.493, 4.329, 16.786], [10.625, 7.898, 20.574], [4.114, 4.417, 16.977], [6.997, 4.625, 16.904], [6.634, 7.892, 22.169], [5.553, 4.377, 18.43], [7.78, 2.646, 22.587], [1.376, 7.896, 22.161], [4.075, 6.165, 18.881], [3.966, 9.648, 21.073], [5.336, 9.648, 22.545], [1.906, 5.139, 12.733], [2.522, 9.645, 22.594], [4.183, 7.762, 14.616], [9.393, 5.983, 18.951], [3.276, 9.809, 17.039], [4.344, 9.588, 18.753], [10.583, 6.146, 22.528], [5.337, 6.146, 22.55], [9.421, 2.695, 18.89], [5.379, 7.716, 18.52], [4.39, 9.636, 15.281], [8.096, 6.213, 17.535], [1.653, 4.252, 16.592], [10.813, 4.401, 18.393], [9.214, 2.645, 21.054], [10.702, 1.06, 18.458], [2.849, 0.897, 20.779], [10.625, 4.393, 20.576], [2.612, 6.691, 14.996], [2.852, 7.898, 20.78], [5.375, 4.399, 20.591], [6.795, 0.224, 17.451], [10.581, 9.65, 22.527], [8.096, 0.894, 20.776], [9.448, 7.72, 16.799], [8.417, 9.631, 17.18], [5.476, 1.119, 18.593], [4.46, 7.496, 16.671], [8.049, 6.915, 13.367], [6.358, 0.559, 13.488], [9.113, 7.827, 11.77], [0.39, 7.82, 18.466], [10.635, 2.686, 14.018], [2.015, 8.322, 17.318], [7.795, 9.235, 11.547], [10.281, 8.496, 13.324], [7.301, 2.137, 15.356], [7.525, 2.471, 13.471], [10.769, 4.326, 15.12], [6.142, 0.341, 15.53], [1.863, 0.71, 17.296], [6.349, 4.139, 10.27], [9.165, 7.842, 14.754], [10.125, 6.471, 9.711]]}, "run_times": ["melt and quench of 2 cells with the learned potential PET-MAD, 64 runs (162 atoms): 2,001 to 4,975 s each on 4 vCPUs (AMD EPYC, Intel Xeon).", "r²SCAN relaxation, 128 runs (162 atoms): 108 to 693 s each on 16 vCPUs (AMD EPYC, Intel Xeon).", "HSE06 single point, 4 runs (162 atoms): 415 to 692 s each on 16 vCPUs (AMD EPYC)."]}